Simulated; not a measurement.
{"formula": "MgMn2(PO4)2F2", "space_group": "P1", "property": "magnetic ground state among collinear orders", "method": {"name": "r²SCAN+U (U = 1.7 eV on Mn)", "program": "dft", "known_error": "On oxides and halides with a U in our tests, it told rightly whether a magnet has a net moment or is an antiferromagnet in 158 of 184, missed measured ordered moments by 0.3 μB on average, and gave an order to 10 of 11 that really have none. Its competing phases and elements may have used any of our builds. Put on one zero, their energies agreed within 0.13 meV per atom in nine of ten, but about one magnetic run in fifty ended in another state."}, "notes": ["The moments are spins alone, and a site's is that within a sphere whose radius is about 0.4 of its atom's shortest bond.", "A label such as Mn1 counts that element's sites, in the structure's order.", "In our tests on oxides, the gap in r²SCAN with a U missed measured ones by 0.5 eV on average, and was about as often too wide as too narrow."], "caution": "Some of these results are doubtful; see the notes after them.", "values": {"magnetic_order": "ferromagnetic", "kind_of_order_is_decided_in_this_method": true, "net_moment_μB_per_formula_unit": 8.0, "magnetisation_T": 0.53, "site_moments_μB": {"Mn1": 3.32, "Mn2": 3.32, "O3": 0.04, "F1": 0.03, "F2": 0.06}, "list_of_orders": [{"order": "parallel spins", "energy_meV_per_magnetic_atom": 0}, {"order": "spins opposed in none of the Mn1–Mn2 pairs at 3.61 Å, all at 3.75 Å, all of the Mn1–Mn1 pairs at 5.13 Å and none of the Mn1–Mn2 pairs at 5.27 Å", "energy_meV_per_magnetic_atom": 0.9}, {"order": "spins opposed in none of the Mn1–Mn2 pairs at 3.61 Å, all at 3.75 Å, none of the Mn1–Mn1 pairs at 5.13 Å and all of the Mn1–Mn2 pairs at 5.27 Å", "energy_meV_per_magnetic_atom": 1.1}, {"order": "spins opposed in all of the Mn1–Mn2 pairs at 3.61 Å, none at 3.75 Å, none of the Mn1–Mn1 pairs at 5.13 Å and all of the Mn1–Mn2 pairs at 5.27 Å", "energy_meV_per_magnetic_atom": 6.3}]}, "structure": {"cell": {"a": 5.129, "b": 5.35, "c": 7.379, "alpha": 107.37, "beta": 108.01, "gamma": 98.68}, "sites": [["Mg", "1a", 0, 0, 0], ["Mn", "1a", 0.4582, 0.7476, 0.176], ["Mn", "1a", 0.9547, 0.2608, 0.6555], ["P", "1a", 0.366, 0.3091, 0.406], ["P", "1a", 0.5506, 0.2154, 0.9289], ["O", "1a", 0.2215, 0.1121, 0.8232], ["O", "1a", 0.2341, 0.3904, 0.5662], ["O", "1a", 0.2588, 0.4124, 0.2312], ["O", "1a", 0.2628, 0.9926, 0.288], ["O", "1a", 0.6379, 0.5255, 0.0303], ["O", "1a", 0.6505, 0.0648, 0.0733], ["O", "1a", 0.6899, 0.4105, 0.5136], ["O", "1a", 0.71, 0.1318, 0.7821], ["F", "1a", 0.12, 0.6569, 0.927], ["F", "1a", 0.7788, 0.887, 0.4146]], "relaxed_in": "r²SCAN+U (U = 1.7 eV on Mn)", "starting_structure": "a calculated one from the Materials Project"}, "ground_state": {"method": "r²SCAN+U", "program": "dft", "energy_above_hull_meV_per_atom": 74}, "notes_on_the_results": {"notes": ["By their coarse meshes of k-points, the list's energies can be several meV off.", "Another structure of this formula, one from the Materials Project in space group P-1, lies 18 meV per atom below the crystal.", "This is the lowest state found from 16 collinear starts. The list's distances and energies, per Mn, are from rougher runs with fewer k-points, on the structure relaxed from parallel spins. With the full k-points, and relaxed only where that promised a gain, the best other state of short period (spins opposed in none of the Mn1–Mn2 pairs at 3.61 Å, none at 3.75 Å, none of Mn1–Mn1 at 5.13 Å and all of Mn1–Mn2 at 5.27 Å) lies 1.2 meV per Mn higher. An order that turns over less often, as with two layers up and two down, or unevenly, as with one spin in four, lies closer to parallel spins, at +0.9 meV per Mn with the full k-points, but isn't counted as the best other state. At least one more order whose period is longer than the shortest in its direction lies closer too, and isn't counted either. The list leaves out further states, from +1.2 up.", "The electrons with a U may settle in several states, and this is the lowest that a search found in this cell."]}}